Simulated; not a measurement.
{"formula": "PrPdHg", "space_group": "P-62m", "property": "orbital make-up of the electronic states", "method": {"name": "r²SCAN, with Löwdin's projections of the states", "program": "our DFT code", "known_error": "In our tests on 61 crystals, our DFT code and VASP agreed within 0.05 eV on a centre and 1 point on a share nine times in ten, but another choice of orbitals often changes a share by 10 to 60% of itself, and typically moves a centre by 0.1 eV, or by 0.3 for an early metal's d and 0.7 for a metal's p."}, "notes": ["Our DFT code projects the states on free atoms' orbitals, made orthogonal by Löwdin's method, and our own script averages over energy, so counts and shares are approximate.", "A shell's centre is the mean energy of the middle 80% of its filled states, over all its element's atoms, and its marks are the means around their 10% and 90% points. Its count includes its share of the bonds, so a formally empty shell has one too.", "Energies are from the Fermi level, and states are counted down to −12 eV, or −17 for Pr 5d and Hg 5d. A shell may have gaps between its marks, so its centre is a mean and needn't be a level. Weight in a distant band can pull a mark far out, and the centre too.", "Densities of states are of both spins, and are converged to about 5%, except beside narrow peaks and in dips. Those at the Fermi level are averaged over about 0.1 eV, so beside a steep edge they take in its tail.", "The rest of the states lies in shells that aren't named, such as most elements' outer s, or in no orbital, as between the atoms. Most metals' empty p shells aren't projected on, so their neighbours' counts and shares take in part of that weight.", "The d shell of Pr is wide enough to take in part of the neighbours' states, so its weight in the filled states and at the Fermi level can be too high.", "These states are calculated without spin–orbit coupling, which would split Hg 5d.", "The remaining notes are on the crystal's structure and ground state.", "Pr is calculated as trivalent, with its 4f electrons held in the core, so their moment and levels are left out. Its PAW file is pslibrary's, regenerated with an added f projector that was set by agreement with VASP.", "The ground state's values with spin–orbit coupling are our DFT code's without it, plus the changes that VASP finds in r²SCAN, since our DFT code can't add it with our PAW files that hold 4f electrons in the core."], "structure": {"cell": {"a": 7.792, "c": 3.964}, "sites": [["Pr", "3f", 0.3997, 0, 0], ["Pd", "1a", 0, 0, 0], ["Pd", "2d", "1/3", "2/3", 0.5], ["Hg", "3g", 0.7377, 0, 0.5]], "relaxed_in": "r²SCAN", "starting_structure": "a calculated one from the Materials Project"}, "values": {"filled_shells": {"Pr 5d": {"electrons_per_atom": 2.3, "centre_eV": -2.27, "lower_mark_eV": -6.1, "upper_mark_eV": -0.2}, "Pd 4d": {"electrons_per_atom": 9.4, "centre_eV": -3.09, "lower_mark_eV": -4.0, "upper_mark_eV": -2.3}, "Hg 5d": {"electrons_per_atom": 9.9, "centre_eV": -7.69, "lower_mark_eV": -8.0, "upper_mark_eV": -7.2}}, "states_at_the_fermi_level_per_eV_per_atom": 0.67, "mean_states_per_eV_per_atom_in_ranges_from_the_fermi_level": {"−1.5 to 0 eV": 0.43, "−0.3 to 0 eV": 0.63, "0 to 0.3 eV": 0.7, "0 to 1.5 eV": 0.65}, "shares_at_the_fermi_level_percent": {"Pr 5d": 56, "Pd 4d": 8, "Hg 5d": 1, "the rest": 35}, "states_at_the_fermi_level_per_eV_per_atom_of_its_element": {"Pr 5d": 1.14, "Pd 4d": 0.15, "Hg 5d": 0.02}}, "ground_state": {"method": "r²SCAN", "program": "our DFT code", "energy_above_hull_meV_per_atom": 0, "magnetic_order_without_4f_moments": "none"}, "notes_on_the_results": {"notes": ["Within 1.5 eV of the Fermi level the density of states, per eV and atom and averaged over about 0.1 eV, is highest (0.76) at +0.40 eV. Within 1.5 eV of the Fermi level it is lowest (0.24) at −0.95 eV."]}, "run_times": {"this_property": ["Our DFT code, r²SCAN single point with density of states (9 atoms, 324 k-points, 1,700-point k-mesh for the density of states): 35 s on 16 vCPUs (AMD EPYC)."]}}